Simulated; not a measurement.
{"formula": "Y(CN2)F", "space_group": "P2_1/m", "property": "phonon spectrum", "method": {"name": "harmonic phonons by finite displacements in r²SCAN", "program": "The DFT code for the forces and phonopy 4.13 for the interpolation, with our own scripts for the force constants and sums", "known_error": "In our tests of r²SCAN on insulators without moments, the highest optical frequency at Γ, without any longitudinal shift, was typically 1.3% from the measured one (91 crystals) and the entropy at 298 K 1.2% (62), with nine in ten within about 6 and 4%, but one soft polar mode was 30% too low."}, "notes": ["The force constants are from frozen waves at 12 distinct wavevectors, on a superlattice that is at least 10 Å across.", "The LO–TO splitting is from Born charges and ε∞ found by perturbation theory with r²SCAN.", "The optical frequencies at Γ are without the shift of the longitudinal modes.", "The sums over the modes are given whether or not the crystal survives to each temperature, and leave out anharmonicity and thermal expansion.", "An instability between the calculated wavevectors could be missed, as could a weak one to a uniform strain.", "The Debye temperature is that of a Debye spectrum with the same mean frequency, and can lie far from the usual one, which rests on the sound waves.", "The dispersion's lines are in the reciprocal axes of the conventional cell, and run from Γ up to the wave that doubles the primitive cell. A point with * is interpolated, which is least sure for the lowest branches, and can make a real mode imaginary. At ζ = 0 the longitudinal modes have their shift for that direction.", "Wavevectors q are in the reciprocal axes of the conventional cell.", "The remaining notes are on the crystal's structure and ground state.", "The gap in r²SCAN is typically 20 to 30% too narrow, by our tests."], "structure": {"cell": {"a": 5.421, "b": 3.504, "c": 6.452, "beta": 97.38}, "sites": [["Y", "2e", 0.1443, 0.25, 0.2687], ["C", "2e", 0.3517, 0.25, 0.8318], ["N", "2e", 0.1381, 0.25, 0.8803], ["N", "2e", 0.5595, 0.25, 0.7831], ["F", "2e", 0.8346, 0.25, 0.4867]], "relaxed_in": "r²SCAN", "starting_structure": "a calculated one from the Alexandria database"}, "values": {"has_imaginary_modes": false, "highest_frequency_cm-1": 2246, "optical_frequencies_at_gamma_cm-1": [125, 126, 201, 202, 217, 234, 240, 250, 254, 273, 293, 294, 312, 314, 343, 350, 350, 389, 422, 655, 664, 676, 676, 1333, 1348, 2096, 2099], "highest_longitudinal_frequency_at_gamma_cm-1": 2245, "frequencies_at_zone_boundary_cm-1": {"q = (0, 0, 1/2)": [63, 84, 88, 94, 145, 151, 223, 224, 228, 229, 259, 277, 288, 293, 305, 315, 319, 340, 349, 371, 413, 450, 664, 673, 675, 676, 1333, 1348, 2089, 2117], "q = (1/2, 0, 0)": [64, 74, 128, 132, 169, 189, 205, 216, 234, 237, 264, 273, 274, 289, 303, 314, 334, 339, 349, 366, 402, 444, 654, 665, 675, 676, 1335, 1341, 2131, 2239], "q = (1/2, 0, 1/2)": [90, 102, 108, 123, 140, 195, 199, 201, 247, 250, 262, 266, 271, 286, 307, 317, 325, 349, 358, 387, 406, 420, 654, 665, 676, 678, 1336, 1339, 2115, 2226], "q = (1/2, 1/2, 1/2)": [111, 111, 150, 150, 198, 198, 200, 200, 256, 256, 266, 266, 272, 272, 298, 298, 354, 354, 372, 372, 428, 428, 657, 657, 693, 693, 1335, 1335, 2085, 2085], "q = (1/2, 1/2, 0)": [111, 111, 152, 152, 193, 193, 207, 207, 240, 240, 261, 261, 283, 283, 300, 300, 353, 353, 376, 376, 430, 430, 657, 657, 693, 693, 1335, 1335, 2085, 2085], "q = (0, 1/2, 0)": [117, 117, 152, 152, 172, 172, 230, 230, 260, 260, 262, 262, 286, 286, 318, 318, 340, 340, 373, 373, 406, 406, 657, 657, 698, 698, 1337, 1337, 2086, 2086], "q = (0, 1/2, 1/2)": [128, 128, 152, 152, 163, 163, 200, 200, 253, 253, 275, 275, 313, 313, 316, 316, 348, 348, 358, 358, 407, 407, 656, 656, 698, 698, 1337, 1337, 2087, 2087]}, "dispersion_cm-1": {"(ζ, 0, 0)": {"ζ = 0": [0, 0, 0, 125, 126, 202, 202, 217, 234, 240, 251, 254, 293, 294, 312, 314, 336, 343, 350, 389, 406, 437, 658, 664, 676, 676, 1335, 1348, 2096, 2239], "ζ = 1/4*": [40, 50, 107, 127, 156, 177, 203, 211, 232, 236, 263, 272, 281, 294, 306, 314, 328, 349, 354, 370, 405, 441, 656, 665, 676, 676, 1334, 1345, 2114, 2239], "ζ = 1/2": [64, 74, 128, 132, 169, 189, 205, 216, 234, 237, 264, 273, 274, 289, 303, 314, 334, 339, 349, 366, 402, 444, 654, 665, 675, 676, 1335, 1341, 2131, 2239]}, "(0, ζ, 0)": {"ζ = 0": [0, 0, 0, 125, 126, 201, 202, 217, 234, 250, 254, 273, 293, 294, 312, 314, 343, 350, 350, 389, 395, 422, 655, 676, 676, 693, 1333, 1348, 2096, 2099], "ζ = 1/4": [78, 84, 126, 148, 175, 188, 202, 205, 237, 251, 261, 273, 286, 299, 307, 310, 341, 346, 373, 375, 406, 415, 652, 668, 688, 697, 1333, 1344, 2090, 2092], "ζ = 1/2": [117, 117, 152, 152, 172, 172, 230, 230, 260, 260, 262, 262, 286, 286, 318, 318, 340, 340, 373, 373, 406, 406, 657, 657, 698, 698, 1337, 1337, 2086, 2086]}, "(0, 0, ζ)": {"ζ = 0": [0, 0, 0, 125, 126, 202, 217, 226, 234, 240, 254, 261, 293, 294, 312, 314, 323, 343, 350, 389, 394, 445, 664, 673, 676, 676, 1333, 1348, 2096, 2110], "ζ = 1/4*": [36, 46, 75, 115, 119, 189, 219, 224, 231, 235, 257, 267, 294, 294, 309, 314, 321, 341, 349, 376, 407, 448, 664, 673, 675, 676, 1333, 1348, 2092, 2114], "ζ = 1/2": [63, 84, 88, 94, 145, 151, 223, 224, 228, 229, 259, 277, 288, 293, 305, 315, 319, 340, 349, 371, 413, 450, 664, 673, 675, 676, 1333, 1348, 2089, 2117]}}, "density_of_states": {"bin_width_cm-1": 200, "percent_of_modes": [21, 46, 6, 13, 0, 0, 7, 0, 0, 0, 6, 0]}, "mean_frequency_cm-1": 510, "mean_frequency_by_element_cm-1": {"Y": 180, "C": 880, "N": 596, "F": 296}, "debye_temperature_of_the_mean_frequency_K": 978, "widest_gap_cm-1": 729, "branch_groups": [{"branches": 22, "range_cm-1": [0, 454], "kinetic_energy_percent": {"N": 36, "F": 27, "Y": 27}}, {"branches": 4, "range_cm-1": [652, 698], "kinetic_energy_percent": {"C": 64, "N": 36}}, {"branches": 2, "range_cm-1": [1333, 1348], "kinetic_energy_percent": {"N": 99}}, {"branches": 2, "range_cm-1": [2077, 2246], "kinetic_energy_percent": {"C": 71, "N": 29}}], "zero_point_energy_meV_per_atom": 94.8, "vibrational_free_energy_meV_per_atom": {"50 K": 95, "100 K": 94, "200 K": 86, "298 K": 71, "600 K": -8, "1000 K": -163}, "vibrational_entropy_J_per_K_mol_atoms": {"50 K": 0.8, "100 K": 3.8, "200 K": 11.3, "298 K": 17.7, "600 K": 31.4, "1000 K": 42.8}, "isochoric_heat_capacity_J_per_K_mol_atoms": {"50 K": 2.1, "100 K": 7.2, "200 K": 14.2, "298 K": 17.5, "600 K": 21.4, "1000 K": 23.2}, "isochoric_specific_heat_at_298_K_J_per_g_K": 0.591, "mean_on_site_force_constant_N_per_m": {"Y": 206, "C": 904, "N": 519, "F": 108}, "rms_displacement_along_one_axis_at_298_K_Å": {"Y": 0.071, "C": 0.079, "N": 0.089, "F": 0.092}, "rms_displacement_along_one_axis_at_0_K_Å": {"Y": 0.036, "C": 0.055, "N": 0.06, "F": 0.059}, "rms_displacement_by_axis_at_298_K_Å": {"Y": {"a": 0.071, "b": 0.063, "c": 0.075}, "C": {"a": 0.067, "b": 0.082, "c": 0.084}, "N": {"a": 0.07, "b": 0.093, "c": 0.099}, "F": {"a": 0.096, "b": 0.092, "c": 0.085}}}, "ground_state": {"method": "r²SCAN", "program": "dft", "energy_above_hull_meV_per_atom": 12, "magnetic_order": "none"}, "notes_on_the_results": {"notes": ["The zone's boundary is listed only where a wave doubles the cell. The softest mode there has 66% of its kinetic energy on Y and 24% on N. N moves furthest."]}, "run_times": {"this_property": ["r²SCAN single point, 83 runs: from 8 s (10 atoms, 96 k-points) to 25 s (20 atoms, 48 k-points) on 4 vCPUs (AMD EPYC), summing to 24 min.", "r²SCAN single point, 32 runs (40 atoms, 24 k-points): 11 to 17 s each on 16 vCPUs, summing to 7.2 min.", "r²SCAN DFPT permittivity and Born charges with their ground state (10 atoms, 80 k-points, further k-points of its own for the field's response): 7 s on 16 vCPUs (AMD EPYC).", "phonopy, phonon spectrum and thermal properties from given force constants (10 atoms): 4 s on 4 vCPUs (AMD EPYC).", "phonopy, phonon density of states from given force constants (10 atoms): 3 s on 4 vCPUs (AMD EPYC).", "phonopy, phonon dispersion from given force constants (10 atoms): 2 s on 4 vCPUs (AMD EPYC).", "Together these used 3.6 vCPU-hours."]}}